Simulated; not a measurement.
{"formula": "V12PtSn3", "space_group": "Pmmm", "property": "altermagnetism and spin splitting", "method": {"name": "r²SCAN", "program": "dft", "known_error": "Its classing of a given order agreed with a second analysis for all 137 antiferromagnets in our tests, so it is as sure as the calculated order and structure."}, "notes": ["In the calculated order, spins are opposed in all of the V3–V3 pairs at 2.32 Å and in all of the V1–V1 pairs at 2.39 Å. An element's sites are numbered as they come in the structure. The real crystal's pattern can be another.", "The values leave out spin–orbit coupling.", "The remaining notes are on the crystal's structure and ground state.", "r²SCAN can give a metal moments that are too large, or that the real one lacks, and can choose the wrong order."], "caution": "The crystal's structure or ground state is in some doubt; see the notes after the results.", "values": {"is_altermagnet": false, "largest_spin_moment_within_a_sphere_μB": 1.32, "best_other_order_less_best_altermagnet_meV_per_magnetic_atom": -14}, "structure": {"cell": {"a": 4.956, "b": 4.926, "c": 9.867}, "sites": [["V", "2m", 0, 0.2577, 0], ["V", "2n", 0, 0.2496, 0.5], ["V", "2s", 0.5, 0, 0.1176], ["V", "2s", 0.5, 0, 0.3688], ["V", "4x", 0.2536, 0.5, 0.242], ["Pt", "1f", 0.5, 0.5, 0], ["Sn", "1h", 0.5, 0.5, 0.5], ["Sn", "2q", 0, 0, 0.2495]], "relaxed_in": "r²SCAN", "starting_structure": "a calculated one from the Alexandria database"}, "ground_state": {"method": "r²SCAN", "program": "dft", "energy_above_hull_meV_per_atom": 38, "magnetic_order": "antiferromagnetic"}, "notes_on_the_results": {"notes": ["It isn't an altermagnet, since a translation takes one spin's atoms to the other's, which makes the two spins' bands the same at every k-point. Of the orders that were searched, the best altermagnet lies 14 meV per V higher. That compares the best order of each sort on the structure and k-points of the search's rougher runs, and so leaves out what each gains by relaxing.", "The remaining notes are on the crystal's structure and ground state.", "In its magnetic order, a distortion shifts atoms by up to 0.01 Å, which is averaged out in the structure that is given."]}}